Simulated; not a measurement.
{"formula": "CoRuP", "space_group": "P4/nmm", "property": "relaxed structure and formation energy", "method": {"name": "r²SCAN", "program": "dft", "known_error": "On magnetic metals in our tests, it missed measured formation enthalpies by 0.08 eV per atom and volumes by 2% on average. Its competing phases and elements may have used any of our builds. Put on one zero, their energies agreed within 0.13 meV per atom in nine of ten, but about one magnetic run in fifty ended in another state."}, "notes": ["A learned potential took the relaxation's first steps, and DFT finished it. No distortion of lower symmetry was looked for, except any that an order of spins or orbitals brings, so the crystal may be unstable against one.", "The hull is built from a list of measured and predicted phases of these elements, in the same method. Most of those were relaxed by a learned potential and then loosely by DFT, which in a few left the potential's cell as it was.", "In our tests the cohesive energies of 22 transition metals missed by 0.4 eV per atom on average, and a compound carries its elements' errors in proportion.", "The states at the Fermi level are averaged over about 0.1 eV.", "r²SCAN puts the magnetic metals Cr, Fe and Co too low in energy beside many of their compounds, so one that has been made can seem unstable, most of all where that element is among its competing phases. In our tests, the formation energies of CoSb, Co₂P, Zr₂Co, HfCo₂, FeGe, FeSi and Cr₃Si lay about 0.1 to 0.2 eV per atom above measured ones, but those of Pt's alloys with Cr or Fe (CrPt₃, FePt, FePt₃ and Fe₃Pt) lay about as far below.", "The calculation leaves out spin–orbit coupling, which is strong on Ru, and can change or remove the moments, and with them the order and any gap.", "r²SCAN can give a metal moments that are too large, or that the real one lacks, and can choose the wrong order."], "structure": {"origin_choice": 2, "cell": {"a": 3.543, "c": 5.654}, "sites": [["Co", "2a", 0.75, 0.25, 0], ["Ru", "2c", 0.25, 0.25, 0.3607], ["P", "2c", 0.25, 0.25, 0.7594]], "relaxed_in": "r²SCAN", "before_relaxation": {"source": "a calculated one from the Alexandria database", "space_group": "P4/nmm", "origin_choice": 2, "cell": {"a": 3.556, "c": 5.713}, "sites": [["Co", "2a", 0.75, 0.25, 0], ["Ru", "2c", 0.25, 0.25, 0.363], ["P", "2c", 0.25, 0.25, 0.7592]]}}, "values": {"formation_energy_eV_per_atom": -0.457, "energy_above_hull_meV_per_atom": 34, "cohesive_energy_eV_per_atom": 5.26, "band_gap_eV": 0.0, "states_at_fermi_level_per_eV_per_atom": 0.29, "unenhanced_sommerfeld_coefficient_mJ_per_K2_per_mol_of_atoms": 0.68, "density_g_per_cm3": 8.93, "volume_Å3_per_atom": 11.83, "magnetic_order": "ferromagnetic", "kind_of_order_is_decided_in_this_method": true, "net_moment_μB_per_formula_unit": 1.85, "dimensions_of_bonding": 3, "is_polar": false, "nearest_neighbours_Å": {"Co–P": 2.23, "Ru–P": 2.25}, "neighbours": {"Co": "4 P at 2.23 Å, 4 Co at 2.51 Å and 4 Ru at 2.70 Å [CoP₄ tetrahedron, angles 105 to 112°]", "Ru": "5 P (1 at 2.25 and 4 at 2.60 Å), 4 Co at 2.70 Å and 4 Ru at 2.96 Å [1 more P at 3.40 Å]", "P": "4 Co at 2.23 Å and 5 Ru (1 at 2.25 and 4 at 2.60 Å)"}, "lowest_mixture_of_other_formulas": [{"formula": "Ru3P2", "space_group": "P-3m1", "share_of_atoms": 0.556, "formation_energy_eV_per_atom": -0.557, "structure_is_from": "Alexandria"}, {"formula": "Co2P", "space_group": "Fm-3m", "share_of_atoms": 0.333, "formation_energy_eV_per_atom": -0.455, "structure_is_by_analogy": true}, {"formula": "Co", "share_of_atoms": 0.111}], "energy_above_that_mixture_meV_per_atom": 4}, "notes_on_the_results": {"notes": ["Through its 4 P, Co shares edges with 4 Co and 4 Ru, and corners with 4 Co (Co–P–Co 105°) and 12 Ru. Through its 5 P, Ru shares edges with 4 Co and 8 Ru, and corners with 12 Co and 4 Ru (Ru–P–Ru 150°).", "The formation energy is relative to ferromagnetic fcc Co (lower in r²SCAN than its usual form), hcp Ru and black P (measured enthalpies usually start from red P or else from white P, which lies higher).", "The crystal lies 34 meV per atom above another structure of this formula, one built by analogy with a form of FeCoP, in space group Pnma. That structure has a formation energy of −0.491 eV per atom and 11.6 Å³ per atom, and is listed with 12 atoms in its primitive cell. On its own mesh of k-points, that structure's gap is zero in r²SCAN (a full calculation may find another magnetic order, and a gap that differs by about 1 eV).", "The Co₂P in the mixture lies 50 meV per atom below a measured form, which is in space group Pnma (COD 9009202).", "Its electrons could fill whole bands, but these overlap the next by at least 1.43 eV."]}, "run_times": {"relaxation_and_ground_state": ["The learned potential PET-OMat, first guess at the structure, which DFT may not use (6 atoms): 7 s on 4 vCPUs (Intel Xeon).", "r²SCAN single point, 14 runs: from 5 s (6 atoms, 490 k-points, light settings) to 21 s (6 atoms, 1,568 k-points, spin-polarised) on 4 vCPUs (AMD EPYC), summing to 2.8 min.", "r²SCAN single point, 9 runs (spin-polarised): from 6 s (12 atoms, 250 k-points, light settings) to 34 s (24 atoms, 392 k-points) on 16 vCPUs (AMD EPYC), summing to 1.9 min.", "r²SCAN relaxation (6 atoms, 512 k-points, spin-polarised, 6 steps): 17 s on 4 vCPUs (AMD EPYC).", "r²SCAN relaxation, 3 runs (spin-polarised): from 7 s (12 atoms, 256 k-points, 5 steps) to 26 s (24 atoms, 128 k-points, 4 steps) on 16 vCPUs (AMD EPYC), summing to 46 s.", "r²SCAN single point (6 atoms, 490 k-points, spin-polarised, light settings): 3.2 min on 4 vCPUs (AMD EPYC).", "r²SCAN single point with band energies (6 atoms, 1,568 k-points, bands at 270 k-points, spin-polarised): 6 s on 16 vCPUs (AMD EPYC).", "Together these used 69 vCPU-minutes."]}}